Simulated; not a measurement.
{"formula": "Mg2ZnSb2", "space_group": "P3m1", "property": "Raman spectrum", "method": {"name": "harmonic modes at Γ, from force constants, Born charges and Raman tensors by perturbation theory in r²SCAN, with Placzek's formula for a powder's areas at 532 nm and 300 K, off resonance", "program": "The DFT code, with our own scripts for the modes, their symmetries and their areas", "known_error": "In our tests on 40 insulators, half of 110 measured Raman lines were met within 1.4%, and nine in ten within 7%."}, "notes": ["Strongest means of largest area. Widths aren't calculated, and a narrow line may stand taller.", "Only a few kinds of bond are examined in naming a mode's motion, so it may also stretch others.", "Polar modes are given at their transverse frequencies, with only the Raman area that is scattered within about 15 cm⁻¹ of those. Their longitudinal and oblique waves scatter at other frequencies, and are left out of the lines, the total and the shares.", "Stability away from Γ wasn't calculated.", "The remaining notes are on the crystal's structure and ground state.", "With spin–orbit coupling a gap in r²SCAN is usually too narrow, so it needn't be nearer the real one than the gap without."], "caution": "Some of these results are doubtful; see the notes after them.", "values": {"lines_allowed_by_symmetry": 8, "strongest_line_cm-1": null, "strongest_line_percent_of_area": null, "strongest_line_efficiency_1e-9_per_cm_per_sr": null, "total_efficiency_1e-9_per_cm_per_sr": null, "lines": [{"frequency_cm-1": 62, "symmetry": "E", "area_percent_of_strongest": null, "kinetic_energy_and_motion": "Sb 81%"}, {"frequency_cm-1": 113, "symmetry": "A1", "area_percent_of_strongest": null, "kinetic_energy_and_motion": "Zn 68%, Sb 23%; stretches Zn–Sb"}, {"frequency_cm-1": 126, "symmetry": "A1", "area_percent_of_strongest": null, "kinetic_energy_and_motion": "Sb 97%"}, {"frequency_cm-1": 131, "symmetry": "E", "area_percent_of_strongest": null, "kinetic_energy_and_motion": "Zn 46%, Mg 29%, Sb 25%"}, {"frequency_cm-1": 140, "symmetry": "E", "area_percent_of_strongest": null, "kinetic_energy_and_motion": "Mg 60%, Zn 28%"}, {"frequency_cm-1": 173, "symmetry": "A1", "area_percent_of_strongest": null, "kinetic_energy_and_motion": "Mg 83%; stretches Mg–Sb"}, {"frequency_cm-1": 242, "symmetry": "E", "area_percent_of_strongest": null, "kinetic_energy_and_motion": "Mg 85%; stretches Mg–Sb"}, {"frequency_cm-1": 275, "symmetry": "A1", "area_percent_of_strongest": null, "kinetic_energy_and_motion": "Mg 93%; stretches Mg–Sb"}], "optical_modes_by_where_symmetry_allows_them": {"Raman and infrared": "4A1 + 4E"}, "mean_electronic_permittivity": 14.53}, "structure": {"cell": {"a": 4.437, "c": 7.246}, "sites": [["Mg", "1a", 0, 0, 0], ["Mg", "1b", "1/3", "2/3", 0.3668], ["Zn", "1c", "2/3", "1/3", 0.7526], ["Sb", "1a", 0, 0, 0.6124], ["Sb", "1c", "2/3", "1/3", 0.1493]], "relaxed_in": "r²SCAN", "starting_structure": "a calculated one from the Materials Project"}, "ground_state": {"method": "r²SCAN", "program": "dft", "energy_above_hull_meV_per_atom": 19, "magnetic_order": "none"}, "notes_on_the_results": {"notes": ["In r²SCAN the crystal has almost no gap, so any laser would be in resonance. So the lines' areas are unsettled, and nothing that rests on them counts as a value.", "By the unsettled areas, the line of largest area, at 126 cm⁻¹ and of symmetry A1, has an efficiency of 14476 × 10⁻⁹ per cm and steradian, and 43% of the area of all the transverse lines. Together, they have 33881 × 10⁻⁹ per cm and steradian.", "The line at 62 cm⁻¹ is 94% as strong as the strongest, so a small error could make them change places.", "In the vibration at 126 cm⁻¹, with the largest move of an atom taken as 0.1 Å, the first-order changes of length include +0.03 to +0.11 Å for Zn–Sb (2.76 to 2.87 Å long, and changing most at 2.87) and −0.06 to +0.06 Å for Mg–Sb (2.78 to 3.12 Å long, and changing most at 3.01).", "For the three strongest lines by the unsettled areas, the sites with at least 15% of the kinetic energy are: Sb2 (58%) and Sb1 (39%) in the A1 line at 126 cm⁻¹; Sb1 (41%) and Sb2 (40%) in the E line at 62 cm⁻¹; Zn (68%) and Sb1 (16%) in the A1 line at 113 cm⁻¹. An element's sites are numbered in the structure's order.", "With a least direct gap of only 1.08 eV in r²SCAN, the Raman strengths are rough, and in our test a gap of 1.2 eV gave ZnO the wrong strongest line. They grow fast as a gap narrows, so any error in the gap shows in them, and a laser of 2.33 eV that is near the real gap, or above it, gives other strengths, by resonance.", "Spin–orbit coupling, which this spectrum leaves out, closes the crystal's calculated gap, and if it closes the real one these values don't hold.", "The remaining notes are on the crystal's structure and ground state.", "Learned potentials relaxed some other structures of this formula and put them higher, and DFT didn't calculate them, so one may still be lower.", "In r²SCAN, a gap as narrow as this crystal's is often half the real one, or less."]}, "run_times": {"this_property": ["r²SCAN DFPT Γ-point phonons, permittivity and Born charges with their ground state (5 atoms, 240 k-points, 735-point k-mesh for the density and further k-points of its own for the field's response): 59 s on 16 vCPUs (AMD EPYC).", "r²SCAN DFPT Raman tensors and χ⁽²⁾ with their ground state (5 atoms, 100 k-points, 847-point k-mesh for the density and further k-points of its own for the field's response): 9.5 min on 16 vCPUs (AMD EPYC).", "Together these used 2.8 vCPU-hours."]}}